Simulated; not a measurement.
{"formula": "SrIn2CrF8", "space_group": "P-1", "property": "band gap", "method": {"name": "HSE06, without phonons or spin–orbit coupling", "program": "dft", "known_error": "In our tests on 44 magnetic insulators of 3d metals, HSE06 missed the measured gap, mostly an edge of absorption, by 0.7 eV on average, and was usually too wide."}, "notes": ["Excitations within a partly filled d shell can absorb light far below this gap.", "HSE06 with spin–orbit coupling isn't set up here for magnets.", "Spin–orbit coupling, which is left out, may change this gap.", "Coordinates of k are in the reciprocal axes of the conventional cell.", "The remaining notes are on the crystal's structure and ground state.", "r²SCAN+U can choose the wrong magnetic order, or give one to a crystal that really has none."], "caution": "The crystal's structure or ground state is in some doubt; see the notes after the results.", "structure": {"cell": {"a": 5.146, "b": 5.455, "c": 6.455, "alpha": 92.06, "beta": 93.11, "gamma": 92.04}, "sites": [["Sr", "1a", 0, 0, 0], ["In", "2i", 0.4588, 0.5388, 0.7149], ["Cr", "1b", 0, 0, 0.5], ["F", "2i", 0.0931, 0.7363, 0.681], ["F", "2i", 0.1593, 0.23, 0.7161], ["F", "2i", 0.2976, 0.606, 0.0378], ["F", "2i", 0.3789, 0.1013, 0.2281]], "relaxed_in": "r²SCAN+U (U = 1 eV on Cr)", "starting_structure": "a calculated one from the Alexandria database"}, "values": {"band_gap_eV": 3.14, "gap_type": "direct", "valence_top_at": "zone-boundary point k = (0, 0, 0.5)", "conduction_bottom_at": "zone-boundary point k = (0, 0, 0.5)", "least_direct_gap_eV": 3.14, "band_gap_with_spin_orbit_eV": null, "sizes_of_the_largest_moments_within_atomic_spheres_μB": {"Cr": 3.05}}, "ground_state": {"method": "r²SCAN+U", "program": "dft", "energy_above_hull_meV_per_atom": 79, "band_gap_eV": 2.05, "magnetic_order": "ferromagnetic", "kind_of_order_is_decided_in_this_method": false}, "notes_on_the_results": {"notes": ["Both edges belong to the majority spin.", "The remaining notes are on the crystal's structure and ground state.", "The magnetic order is undecided, since the lowest states are too close to rank with confidence."]}, "run_times": {"this_property": ["HSE06 single point with band energies (12 atoms, 40 k-points, bands at 5 k-points, spin-polarised): 37 s on 16 vCPUs (AMD EPYC)."]}}